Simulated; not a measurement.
{"formula": "Ba10Ta10O21N9", "space_group": "Pmmm", "property": "orbital make-up of the electronic states", "method": {"name": "r²SCAN, with Löwdin's projections of the states", "program": "our DFT code", "known_error": "In our tests on 61 crystals, our DFT code and VASP agreed within 0.05 eV on a centre and 1 point on a share nine times in ten, but another choice of orbitals often changes a share by 10 to 60% of itself, and typically moves a centre by 0.1 eV, or by 0.3 for an early metal's d and 0.7 for a metal's p."}, "notes": ["Our DFT code projects the states on free atoms' orbitals, made orthogonal by Löwdin's method, and our own script averages over energy, so counts and shares are approximate.", "A shell's centre is the mean energy of the middle 80% of its filled states, over all its element's atoms, and its marks are the means around their 10% and 90% points. Its count includes its share of the bonds, so a formally empty shell has one too.", "What a shell has below the lowest energy that is counted, as in the 2s bands of N, O and F, is left out, so its count can be short.", "Energies are from the Fermi level, and states are counted down to −12 eV, or −17 for Ba 5p. A shell may have gaps between its marks, so its centre is a mean and needn't be a level. Weight in a distant band can pull a mark far out, and the centre too.", "Densities of states are of both spins, and are converged to about 5%, except beside narrow peaks and in dips. Those at the Fermi level are averaged over about 0.1 eV, so beside a steep edge they take in its tail.", "The rest of the states lies in shells that aren't named, such as most elements' outer s, or in no orbital, as between the atoms. Most metals' empty p shells aren't projected on, so their neighbours' counts and shares take in part of that weight.", "The empty d shell of Ba is projected on for the shares, and not for the counts.", "The d shell of Ba is wide enough to take in part of the neighbours' states, so its weight at the Fermi level can be too high.", "These states are calculated without spin–orbit coupling, which would split Ba 5p and Ta 5d."], "structure": {"cell": {"a": 4.094, "b": 4.099, "c": 41.133}, "sites": [["Ba", "1a", 0, 0, 0], ["Ba", "1c", 0, 0, 0.5], ["Ba", "2q", 0, 0, 0.0997], ["Ba", "2q", 0, 0, 0.1993], ["Ba", "2q", 0, 0, 0.298], ["Ba", "2q", 0, 0, 0.4], ["Ta", "2t", 0.5, 0.5, 0.0499], ["Ta", "2t", 0.5, 0.5, 0.1497], ["Ta", "2t", 0.5, 0.5, 0.2498], ["Ta", "2t", 0.5, 0.5, 0.3521], ["Ta", "2t", 0.5, 0.5, 0.4511], ["O", "1f", 0.5, 0.5, 0], ["O", "2r", 0, 0.5, 0.0499], ["O", "2r", 0, 0.5, 0.1497], ["O", "2r", 0, 0.5, 0.2495], ["O", "2r", 0, 0.5, 0.3484], ["O", "2r", 0, 0.5, 0.4497], ["O", "2s", 0.5, 0, 0.3489], ["O", "2s", 0.5, 0, 0.4497], ["O", "2t", 0.5, 0.5, 0.0998], ["O", "2t", 0.5, 0.5, 0.1995], ["O", "2t", 0.5, 0.5, 0.2991], ["N", "1h", 0.5, 0.5, 0.5], ["N", "2s", 0.5, 0, 0.0499], ["N", "2s", 0.5, 0, 0.1497], ["N", "2s", 0.5, 0, 0.2497], ["N", "2t", 0.5, 0.5, 0.3985]], "relaxed_in": "r²SCAN", "starting_structure": "a calculated one from the Materials Project"}, "values": {"filled_shells": {"Ba 5p": {"electrons_per_atom": 5.9, "centre_eV": -12.71, "lower_mark_eV": -13.6, "upper_mark_eV": -10.5}, "Ta 5d": {"electrons_per_atom": 2.5, "centre_eV": -5.23, "lower_mark_eV": -7.4, "upper_mark_eV": -2.1}, "O 2p": {"electrons_per_atom": 5.0, "centre_eV": -5.11, "lower_mark_eV": -7.1, "upper_mark_eV": -3.2}, "N 2p": {"electrons_per_atom": 4.3, "centre_eV": -2.83, "lower_mark_eV": -5.5, "upper_mark_eV": -1.3}}, "states_at_the_fermi_level_per_eV_per_atom": 0.07, "mean_states_per_eV_per_atom_in_ranges_from_the_fermi_level": {"−1.5 to 0 eV": 0.13, "−0.3 to 0 eV": 0.061, "0 to 0.3 eV": 0.067, "0 to 1.5 eV": 0.15}, "shares_at_the_fermi_level_percent": {"Ta 5d": 90, "O 2p": 4, "Ba 5d": 4, "N 2p": 1, "the rest": 1}, "states_at_the_fermi_level_per_eV_per_atom_of_its_element": {"Ba 5d": 0.014, "Ta 5d": 0.32, "O 2p": 0.007, "N 2p": 0.002}}, "ground_state": {"method": "r²SCAN", "program": "our DFT code", "energy_above_hull_meV_per_atom": 52, "magnetic_order": "none"}, "notes_on_the_results": {"notes": ["Within 1.5 eV of the Fermi level the density of states, per eV and atom and averaged over about 0.1 eV, is highest (0.44) at −1.40 eV. Unaveraged, it is under 0.002, as in a gap or a very light band, from about −0.73 to −0.48 eV."]}, "run_times": {"this_property": ["Our DFT code, r²SCAN single point with density of states, 2 runs (50 atoms, 243 k-points, 768-point k-mesh for the density of states): 5.2 to 12 min each on 16 vCPUs.", "Of these, the runs added for the analysis of the shells (methods run: r²SCAN) used 82 vCPU-minutes.", "Of these, the runs added for the analysis of the Fermi level (methods run: r²SCAN) used 3.1 vCPU-hours.", "A calculation may also rest on runs that weren't added for it."]}}